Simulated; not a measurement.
{"formula": "CuZn2AlTe4", "space_group": "I-42m", "property": "point defect", "of": {"defect": "Mg on Al's site"}, "method": {"name": "r²SCAN+rVV10 supercell at one k-point, searched from several starting structures in PBEsol, corrected for its size, and set against HSE06's band edges", "program": "VASP 6.6.1, with our DFT code for the band edges and the permittivity, and pydefect 0.10.1 for the correction", "known_error": "Twenty-four acceptors' levels were 0.26 eV from measured ones on average, and mostly too deep; formation energies were 0.5 eV off for Schottky and Frenkel pairs, nearly all in halides, and a like calculation of neutral oxygen vacancies was 0.8 eV off."}, "notes": ["Charges from +1 to −1 were calculated, in a supercell of 48 atoms whose images lie 11.3 Å apart. There, at one mean-value k-point, away from Γ, VASP relaxed six defect structures with PBEsol, and then, with r²SCAN+rVV10, the best at each charge that the defect held. A relaxation stops, often at its first step in the second functional, once it is predicted to gain under 4 meV more in the first or 8 meV in the second, and that gain is counted. One that runs out of steps may have up to 50 meV left. The size correction (after Kumagai and Oba) uses a static permittivity of 10.2 to 10.3 by axis.", "Only the nearest neighbours are listed, so longer bonds may be left out.", "The remaining notes are on the crystal's structure and ground state.", "r²SCAN+rVV10 puts Cu's and Ag's filled d levels too high, so such a compound's gap is typically 0.6 to 1.1 eV too narrow, and can close.", "With spin–orbit coupling a gap in r²SCAN+rVV10 is usually too narrow, so it needn't be nearer the real one than the gap without."], "structure": {"cell": {"a": 6.049, "c": 12.053}, "sites": [["Cu", "2a", 0, 0, 0], ["Zn", "4d", 0, 0.5, 0.25], ["Al", "2b", 0, 0, 0.5], ["Te", "8i", 0.2457, 0.2457, 0.1226]], "relaxed_in": "r²SCAN+rVV10", "starting_structure": "a calculated one from the Alexandria database"}, "values": {"host_band_gap_eV": 2.26, "stable_charges": [0, -1], "transition_levels": [{"charges": "0/-1", "above_valence_band_eV": 0.05, "below_conduction_band_eV": 2.2, "kind": "shallow acceptor"}], "formation_energy_with_fermi_level_at_valence_band_top_eV": {"0": 0.94, "-1": 0.99}, "formation_energy_with_fermi_level_in_mid_gap_eV": -0.14, "growth_for_these_energies": {"favours_the_defect": "most", "chemical_potentials_from_elements_at_0_K_eV": {"Mg": -1.97, "Al": -1.35}, "in_equilibrium_with": ["solid ZnTe from the Materials Project", "solid Cu₅Te₄ from our own calculations", "solid MgTe from the Materials Project", "solid MgTe₂ from the Materials Project"]}}, "ground_state": {"method": "r²SCAN+rVV10", "program": "our DFT code", "energy_above_hull_meV_per_atom": 0, "magnetic_order": "none"}, "notes_on_the_results": {"notes": ["Aligned by the mean electrostatic potential, HSE06's valence-band top lies 0.41 eV below r²SCAN+rVV10's, and its conduction-band bottom 0.16 eV above r²SCAN+rVV10's, whose gap is 1.70 eV with the supercell's settings. These values leave out spin–orbit coupling, which narrows the ground state's gap by 0.18 eV. Unless it is said below, a deep level stays put while those edges move, so its depth changes by that edge's shift.", "The level (0/−1) is shallow: no deeper state of its hole was found by a search that began in PBEsol, and a hydrogen-like model with a calculated band mass of 0.42 free-electron masses binds it by roughly 0.054 eV.", "At a charge of −1, it has 4 Te at 2.73 Å, where Al had 4 Te at 2.63 Å.", "With the Fermi level less than 1.27 eV below the conduction-band bottom its energy is below zero, so it would form until it had pushed the Fermi level back."]}, "run_times": {"this_property": ["Our DFT code, r²SCAN single point, 2 runs (8 atoms): 7 s (75 k-points) and 10 s (200 k-points) on 4 vCPUs (AMD EPYC).", "Our DFT code, r²SCAN single point with band energies, 3 runs (8 atoms, 75 k-points): from 7 s (bands at 13 k-points) to 11 s (bands at 49 k-points) on 4 vCPUs (AMD EPYC), summing to 27 s.", "Our DFT code, HSE06 single point with band energies (8 atoms, 75 k-points, bands at 4 k-points): 73 s on 16 vCPUs (AMD EPYC).", "Our DFT code, r²SCAN DFPT Γ-point phonons, permittivity and Born charges with their ground state (8 atoms, 75 k-points, 7×7×7 k-mesh for the density and further k-points of its own for the field's response): 34 s on 16 vCPUs (AMD EPYC).", "pydefect, finite-size charge corrections, 5 runs: 2 to 3 s each on 4 vCPUs (AMD EPYC), summing to 14 s.", "Its runs, timed or not, include those on the perfect crystal, and any on an element, but not those behind its hull of competing phases."]}}